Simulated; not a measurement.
{"material": "amorphous SiO₂/largely crystalline HfO₂ with an oxide layer of 75% W and 25% Sr", "family": "dipole layers between amorphous silica and largely crystalline hafnia", "design": {"dopant": "W", "codopant": "Sr", "share": 25}, "added_cations_1e14_per_cm2": {"Sr": 1.81, "W": 5.44}, "method": "Learned potentials made this structure. NEP89 quenched the two films, and PET-MAD relaxed them, and then, with every mass set to 25 u, melted the middle of the stack at 5000 K, held it at 3200 K for 4.5 ps, cooled it to 1400 K in 9 ps and then to 100 K, and relaxed it. r²SCAN at 500 eV (PAW, Γ point, dipole correction) then relaxed it for up to 12 steps, towards 0.12 eV/Å. Atoms tagged 0 stayed where the potentials put them, and those tagged 2 moved as one body. The undoped stacks' and crystalline oxides' values were calculated beforehand in the DFT code, with the same PAW files. A threshold shift is the vacuum step of a blank, which is the same stack with a layer of HfO₂, less this stack's.", "check_against_measurements": "This method missed its check: for six elements, differences between mean shifts were 0.32 V off, where 0.25 was allowed and predicting no change gives 0.44. That supports a large change's direction, and not its size. The other quantities are unchecked. Measured with Sr alone, in other stacks: the most negative of five caps of unknown dose (Kirsch et al., Applied Physics Letters, 2008), whose shifts were 0.25 to 0.6 V in size (Sivasubramani et al., VLSI Symposium 2007). No measured shift was compared for W.", "limits": "There is no silicon channel, gate metal or fixed charge, and the layer was put at the interface by hand. The potentials have no explicit long-range electrostatics. PET-MAD's energies favour large dipoles more than r²SCAN's do, so it probably exaggerates differences between layers. The slab's free faces can set its gap. The melt's height is fixed by an assumed volume for each oxide, which the added thickness mostly repeats.", "note": "This is one small glass. Its step scatters from glass to glass by 0.6 to 1.2 V, depending on the layer, so only the mean of many is a prediction. A state's shares are as the DFT code divides it among the atoms, and another division would give other shares.", "zero_of_the_shifts": "The blank only adds HfO₂ to HfO₂, which should shift nothing, yet its vacuum step lies 0.26 ± 0.05 V from that of the stack with no layer, for an unknown cause. So the zero of these shifts is unsure by about that much, and those from the blank were mostly more negative than the measured ones.", "threshold_shift_of_all_cells_V": {"mean": -0.501, "standard_error": 0.077, "cells": 128, "mean_from_the_stack_with_no_layer": -0.236}, "r2SCAN": {"vacuum_step_hafnia_less_silica_eV": 0.445, "slab_gap_eV": 2.15, "highest_filled_state_shares": {"Si": 0.0, "O": 0.95, "Hf": 0.05, "Sr": 0.0, "W": 0.0}, "lowest_empty_state_shares": {"Si": 0.02, "O": 0.39, "Hf": 0.0, "Sr": 0.0, "W": 0.58}, "threshold_shift_V": -2.31, "largest_force_left_eV_per_angstrom": 0.097, "dopants": {"Sr": {"effective_coordination_number": 5.69, "oxygen_bond_angstrom": 2.556, "share_of_its_oxygens_on_Si": 0.0, "share_of_its_oxygens_on_Hf": 0.62}, "W": {"effective_coordination_number": 4.29, "oxygen_bond_angstrom": 1.824, "share_of_its_oxygens_on_Si": 0.2, "share_of_its_oxygens_on_Hf": 0.32}}, "Si_O_Si_bridges": 45, "oxygens_on_one_Si": 6, "O_O_bonds": 0}, "structure_from_the_learned_potentials": {"cell_angstrom": [10.5, 10.5, 30.0], "elements": "Si O O O O Si O Si O O O O O O O O Si O O O O Si Si O Si Si Si Si O O O O O O O O O Si O O O Si Si O O O Si O Si Si Si Si O O Si O O O O O O O Si Si O O Si Si O Si O O O O O O O Hf O O O O O O Hf Hf Hf Hf Hf Hf Hf O O Hf Hf Hf Hf Hf Hf Hf Hf Hf Hf O O O O O Hf O O O Hf O O Hf O O O O O O O O O O O O O Hf O O Hf O O O O O Hf O O O O O O O O O O Sr O W O O O W W O O O O O O O Sr O O W O O W W", "tags": "0000011001100101111111111000100010000001101111100111010010010100111111102211121211121211122221211111122122122111212211122212221222112222111221121111111111111111111111111111", "positions_angstrom": [[9.438, 1.567, 7.216], [3.667, 6.087, 7.376], [10.252, 8.343, 5.596], [7.912, 2.169, 7.369], [0.241, 3.894, 8.498], [10.277, 9.033, 11.671], [4.626, 5.112, 12.266], [0.986, 3.529, 7.124], [6.335, 0.138, 7.131], [7.009, 6.312, 11.742], [4.33, 1.569, 11.116], [3.45, 8.221, 8.899], [4.907, 9.695, 5.239], [4.211, 3.931, 9.89], [9.073, 8.654, 8.095], [2.468, 3.942, 11.789], [1.463, 6.574, 11.614], [6.595, 4.626, 13.781], [2.869, 6.301, 10.842], [4.748, 2.676, 13.489], [10.347, 0.041, 11.032], [6.192, 7.138, 10.608], [5.563, 3.902, 12.802], [1.157, 8.174, 11.76], [10.09, 4.925, 9.572], [6.342, 1.71, 7.486], [2.511, 9.424, 8.309], [1.383, 8.343, 5.799], [8.892, 4.788, 12.78], [2.467, 2.821, 7.246], [5.47, 8.047, 7.179], [5.261, 2.635, 6.67], [1.353, 2.085, 10.455], [9.355, 0.16, 6.436], [1.267, 4.969, 6.45], [10.402, 2.577, 6.36], [9.43, 6.233, 8.836], [3.481, 10.419, 5.651], [10.253, 1.352, 8.61], [1.791, 10.26, 9.437], [5.208, 6.456, 9.49], [2.72, 5.62, 6.129], [3.974, 1.48, 12.714], [0.451, 5.657, 10.745], [5.931, 1.978, 9.051], [5.353, 8.303, 11.426], [3.572, 4.864, 11.073], [7.583, 8.795, 5.851], [6.082, 9.27, 6.316], [5.206, 2.68, 10.285], [1.587, 2.64, 11.942], [8.809, 7.656, 9.298], [2.229, 6.995, 5.366], [7.397, 9.99, 11.851], [9.071, 9.065, 6.507], [2.196, 9.582, 5.08], [9.15, 3.868, 10.395], [1.453, 8.596, 7.405], [3.56, 4.339, 5.463], [7.239, 7.76, 9.566], [3.37, 10.364, 7.291], [9.42, 8.104, 10.705], [4.518, 7.212, 8.188], [3.714, 2.834, 6.15], [7.026, 0.433, 14.104], [9.65, 1.17, 14.499], [9.255, 3.476, 11.963], [7.636, 5.723, 13.154], [6.176, 8.4, 14.058], [0.638, 0.806, 9.826], [6.224, 3.291, 11.417], [3.457, 1.497, 5.22], [0.264, 9.845, 22.893], [3.769, 2.071, 23.101], [2.023, 8.699, 21.254], [9.062, 0.698, 20.961], [7.219, 0.918, 19.271], [7.268, 0.599, 24.482], [5.522, 3.449, 21.31], [7.263, 9.845, 22.895], [3.833, 3.25, 19.428], [5.345, 5.892, 20.63], [1.944, 3.442, 21.242], [5.515, 7.006, 24.913], [7.203, 4.959, 20.72], [3.767, 0.597, 24.48], [9.038, 2.204, 19.611], [7.262, 9.951, 20.806], [1.901, 7.424, 19.588], [2.016, 8.436, 23.377], [9.016, 3.189, 23.397], [9.014, 4.563, 24.866], [2.017, 1.749, 24.917], [9.068, 7.323, 19.387], [5.516, 8.436, 23.377], [0.348, 10.126, 20.723], [1.917, 2.316, 19.569], [5.566, 2.195, 19.717], [9.206, 7.747, 15.568], [3.747, 4.814, 20.808], [3.865, 9.891, 20.733], [7.265, 5.855, 24.492], [3.765, 5.856, 24.491], [5.606, 8.746, 21.184], [9.015, 7.005, 24.912], [5.514, 9.81, 24.844], [8.136, 6.796, 14.201], [2.014, 4.563, 24.866], [5.517, 3.188, 23.398], [1.916, 9.746, 17.352], [7.625, 9.075, 18.766], [4.574, 8.789, 16.663], [0.265, 5.855, 24.49], [2.088, 6.421, 16.746], [3.764, 4.596, 22.912], [0.267, 0.599, 24.48], [7.242, 3.398, 19.363], [9.576, 9.389, 13.109], [3.59, 8.559, 19.213], [0.265, 4.597, 22.911], [5.515, 4.564, 24.866], [7.266, 4.598, 22.911], [4.691, 4.681, 16.934], [0.266, 2.074, 23.102], [9.019, 9.808, 24.845], [2.014, 7.005, 24.911], [5.472, 0.746, 21.059], [3.766, 7.319, 23.096], [0.265, 7.319, 23.094], [9.016, 8.434, 23.378], [9.013, 5.971, 21.053], [0.281, 8.704, 19.343], [2.018, 3.188, 23.397], [9.017, 1.748, 24.919], [7.265, 7.318, 23.094], [7.268, 2.073, 23.103], [8.872, 1.418, 17.463], [0.186, 3.474, 19.345], [0.208, 4.882, 20.822], [5.519, 1.748, 24.92], [2.017, 9.81, 24.846], [3.106, 5.71, 18.812], [8.87, 8.651, 21.154], [3.761, 9.844, 22.892], [10.26, 5.339, 15.364], [6.172, 0.51, 16.878], [4.101, 0.652, 18.844], [2.194, 0.698, 20.801], [9.025, 3.435, 21.266], [5.4, 7.087, 18.34], [0.338, 1.027, 19.147], [1.276, 6.059, 15.029], [1.514, 6.071, 13.163], [2.13, 3.116, 17.527], [7.416, 6.228, 19.176], [7.703, 0.022, 17.49], [5.921, 9.458, 12.767], [8.414, 2.079, 12.214], [0.668, 7.815, 15.094], [8.484, 9.556, 16.119], [4.442, 0.001, 13.182], [3.416, 0.882, 15.996], [2.363, 1.576, 12.899], [9.076, 7.162, 17.322], [0.79, 1.206, 16.388], [0.188, 3.048, 12.578], [2.052, 6.019, 21.075], [3.629, 10.167, 17.241], [2.487, 4.591, 15.3], [0.273, 6.188, 19.237], [2.986, 4.711, 17.175], [8.566, 0.57, 13.279]]}, "structure_after_r2SCAN": {"cell_angstrom": [10.5, 10.5, 30.0], "elements": "Si O O O O Si O Si O O O O O O O O Si O O O O Si Si O Si Si Si Si O O O O O O O O O Si O O O Si Si O O O Si O Si Si Si Si O O Si O O O O O O O Si Si O O Si Si O Si O O O O O O O Hf O O O O O O Hf Hf Hf Hf Hf Hf Hf O O Hf Hf Hf Hf Hf Hf Hf Hf Hf Hf O O O O O Hf O O O Hf O O Hf O O O O O O O O O O O O O Hf O O Hf O O O O O Hf O O O O O O O O O O Sr O W O O O W W O O O O O O O Sr O O W O O W W", "tags": "0000011001100101111111111000100010000001101111100111010010010100111111102211121211121211122221211111122122122111212211122212221222112222111221121111111111111111111111111111", "positions_angstrom": [[9.438, 1.567, 7.216], [3.667, 6.087, 7.376], [10.252, 8.343, 5.596], [7.912, 2.169, 7.369], [0.241, 3.894, 8.498], [10.331, 8.988, 11.633], [4.602, 5.105, 12.208], [0.986, 3.529, 7.124], [6.335, 0.138, 7.131], [7.01, 6.247, 11.664], [4.354, 1.533, 11.112], [3.45, 8.221, 8.899], [4.907, 9.695, 5.239], [4.25, 3.885, 9.843], [9.073, 8.654, 8.095], [2.482, 3.905, 11.731], [1.525, 6.558, 11.539], [6.512, 4.677, 13.786], [2.866, 6.23, 10.676], [4.72, 2.666, 13.473], [10.334, 0.006, 11.002], [6.191, 7.135, 10.592], [5.523, 3.906, 12.802], [1.229, 8.165, 11.623], [10.083, 4.924, 9.577], [6.342, 1.71, 7.486], [2.511, 9.424, 8.309], [1.383, 8.343, 5.799], [8.794, 4.658, 12.775], [2.467, 2.821, 7.246], [5.47, 8.047, 7.179], [5.261, 2.635, 6.67], [1.346, 2.07, 10.44], [9.355, 0.16, 6.436], [1.267, 4.969, 6.45], [10.402, 2.577, 6.36], [9.43, 6.233, 8.836], [3.481, 10.419, 5.651], [10.253, 1.352, 8.61], [1.79, 10.262, 9.424], [5.227, 6.45, 9.457], [2.72, 5.62, 6.129], [3.972, 1.447, 12.711], [0.44, 5.634, 10.76], [5.949, 1.939, 9.054], [5.361, 8.289, 11.413], [3.576, 4.821, 11.002], [7.583, 8.795, 5.851], [6.082, 9.27, 6.316], [5.229, 2.645, 10.294], [1.585, 2.625, 11.927], [8.801, 7.65, 9.296], [2.229, 6.995, 5.366], [7.479, 9.809, 11.847], [9.071, 9.065, 6.507], [2.196, 9.582, 5.08], [9.136, 3.856, 10.365], [1.453, 8.596, 7.405], [3.56, 4.339, 5.463], [7.234, 7.779, 9.553], [3.37, 10.364, 7.291], [9.436, 8.068, 10.694], [4.518, 7.212, 8.188], [3.714, 2.834, 6.15], [7.024, 0.397, 13.986], [9.65, 1.109, 14.391], [9.233, 3.406, 11.921], [7.605, 5.688, 13.105], [6.132, 8.333, 14.048], [0.632, 0.796, 9.823], [6.223, 3.274, 11.435], [3.457, 1.497, 5.22], [0.273, 9.647, 22.727], [3.778, 1.873, 22.935], [2.038, 8.5, 21.075], [9.071, 0.501, 20.775], [7.198, 0.682, 19.1], [7.276, 0.401, 24.316], [5.533, 3.241, 21.139], [7.272, 9.647, 22.729], [3.835, 3.018, 19.263], [5.365, 5.672, 20.456], [1.959, 3.242, 21.076], [5.524, 6.808, 24.747], [7.234, 4.729, 20.561], [3.776, 0.4, 24.314], [9.04, 2.007, 19.44], [7.263, 9.736, 20.652], [1.914, 7.22, 19.417], [2.024, 8.238, 23.211], [9.025, 2.992, 23.231], [9.023, 4.366, 24.7], [2.026, 1.551, 24.751], [9.088, 7.105, 19.258], [5.525, 8.238, 23.211], [0.357, 9.918, 20.559], [1.928, 2.11, 19.42], [5.568, 1.973, 19.563], [9.319, 7.605, 15.456], [3.77, 4.598, 20.656], [3.876, 9.681, 20.575], [7.274, 5.658, 24.326], [3.774, 5.658, 24.325], [5.619, 8.536, 20.999], [9.024, 6.807, 24.746], [5.523, 9.612, 24.678], [8.159, 6.819, 14.044], [2.022, 4.366, 24.7], [5.526, 2.99, 23.232], [1.926, 9.442, 17.25], [7.638, 8.857, 18.58], [4.553, 8.496, 16.487], [0.274, 5.657, 24.324], [2.126, 6.273, 16.674], [3.773, 4.398, 22.746], [0.275, 0.401, 24.314], [7.241, 3.166, 19.193], [9.684, 9.322, 13.087], [3.612, 8.345, 19.039], [0.274, 4.399, 22.745], [5.524, 4.366, 24.7], [7.275, 4.4, 22.745], [4.707, 4.4, 16.77], [0.275, 1.876, 22.936], [9.027, 9.61, 24.679], [2.023, 6.807, 24.745], [5.475, 0.543, 20.917], [3.775, 7.121, 22.93], [0.274, 7.121, 22.928], [9.025, 8.237, 23.212], [9.038, 5.776, 20.908], [0.291, 8.494, 19.187], [2.026, 2.99, 23.231], [9.026, 1.55, 24.753], [7.274, 7.121, 22.928], [7.277, 1.876, 22.937], [8.828, 1.258, 17.319], [0.195, 3.257, 19.192], [0.228, 4.678, 20.665], [5.528, 1.55, 24.754], [2.026, 9.613, 24.68], [3.145, 5.475, 18.655], [8.879, 8.456, 20.985], [3.77, 9.646, 22.726], [10.287, 5.399, 15.168], [6.169, 0.199, 16.684], [4.133, 0.404, 18.685], [2.204, 0.498, 20.629], [9.015, 3.247, 21.089], [5.442, 6.871, 18.227], [0.358, 0.806, 18.953], [1.37, 6.045, 14.946], [1.695, 6.107, 13.077], [2.126, 2.922, 17.348], [7.458, 5.984, 19.009], [7.708, -0.187, 17.343], [5.95, 9.43, 12.786], [8.443, 1.97, 12.092], [0.812, 7.806, 15.027], [8.616, 9.428, 15.97], [4.452, -0.034, 13.155], [3.391, 0.593, 15.874], [2.359, 1.544, 12.86], [9.101, 7.007, 17.175], [0.733, 0.872, 16.366], [0.18, 3.037, 12.541], [2.078, 5.821, 20.899], [3.635, 9.871, 17.114], [2.509, 4.505, 15.152], [0.292, 5.974, 19.071], [3.01, 4.497, 17.031], [8.6, 0.474, 13.177]]}, "run_times": ["melt and quench of 2 cells with the learned potential PET-MAD, 64 runs (172 atoms): 2,326 to 5,954 s each on 4 vCPUs (AMD EPYC, Intel Xeon).", "r²SCAN relaxation, 128 runs (172 atoms): 147 to 1,812 s each on 16 vCPUs (AMD EPYC, Intel Xeon).", "HSE06 single point, 4 runs (172 atoms): 486 to 867 s each on 16 vCPUs (AMD EPYC, Intel Xeon)."]}